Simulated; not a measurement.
{"step": "NiCp2* → Ni(Cp)* + (Cp)*", "abbreviations": {"Cp": "cyclopentadienyl, C5H5"}, "face": "δ-Ni₂Si(100)", "about": "Part of a network of reactions for the thermal atomic layer deposition of Ni2Si on itself. The slab was cut from the crystal at rev-vdW-DF2's lattice (a = 5.016, b = 3.715, c = 7.040 Å), and is 6.9 Å thick, with its lowest 44% of atoms held and Ni outermost. In rev-vdW-DF2 it had the lowest surface energy, by only 1 to 3%, of 57 endings of 9 low-index faces that aren't polar, each in its smallest cell, at chemical potentials midway between those of the film's equilibria with its two neighbouring solids. In rev-vdW-DF2's tests of this slab with Cl, CO and an adatom, a finer k-mesh than the energies' moved an energy of adsorption by up to 0.007 eV (0.5%), a wider cell (where the site was the same) by 0.009 eV (0.7%), and more held layers by 0.07 eV (5.0%), where the percentages are of those energies' mean size. The film is taken to be this form of the crystal, though it may grow in another, or be amorphous.", "method": "Plane-wave PAW DFT in our DFT code. rev-vdW-DF2 made the structures and vibrations, from starts that learned potentials proposed, and r²SCAN+rVV10, optB88-vdW and RPBE are single points on those structures. optB88-vdW is close kin to rev-vdW-DF2, so their agreement shows little, and RPBE has no dispersion, so it binds large fragments too weakly. A star marks what is adsorbed. Each fragment is alone in its cell on a clean face, where a film that grows is crowded and rough. Energies are electronic, with no zero-point energy unless they say so. The slab is Ni72Si36, with its lowest 48 atoms held, in a cell of 1.57 nm² by 25 Å, with a dipole correction. Its k-mesh is 2×2 shifted for structures and 2×2 shifted for energies, which are extrapolated from a Gaussian smearing of 0.2 eV. Each energy had a search for lower electronic states. rev-vdW-DF2's also tested for a magnet, and the other methods have spin only where it found one. Wavenumbers are with the slab held still, so by the reduced mass the stretch of a bond to one of its atoms is too low, by up to about half where that atom is much the lighter. Reactants and products are each at their lowest found, and apart, from runs that aren't among those timed here. For a metal complex that any cycle doses, a whole silane, H2, O2, O3 and N2O, that is only among the forms in which it lands from the gas. Free molecules and solids were relaxed in rev-vdW-DF2 too, in cells and meshes of their own, and each method has one cutoff for them and the slab. Atoms count as bonded within 1.22 times the sum of their covalent radii plus 0.1 Å, and hollows of different stacking aren't told apart.", "search": "The learned potential PET-MAD began 32 scans, and refined the lowest, which it also tried at 24 other places. Another learned potential climbed from 32 copies of the lowest tops. DFT tried 3 of the lowest paths, and a lower one may exist. Moves between sites and conformers are taken to be faster than the step. One calculator jumped between all these structures, which is the likely cause of any warning on its trajectory's energy.", "known_errors": ["Against 15 barriers of small molecules on Ru, Rh, Ir and NiAl, derived from measurements (three are those of functionals that match molecular beams, one of them RPBE), the mean absolute error was 0.41 eV (46% of the mean size) in rev-vdW-DF2, 0.50 (55%) in r²SCAN+rVV10, 0.35 (39%) in optB88-vdW and 0.16 (18%) in RPBE. On average rev-vdW-DF2 put the 7 from the gas 0.56 eV (77%) too low, the 5 splittings on the surface 0.29 eV (31%) too low and the 3 recombinations 0.28 eV (22%) too high. In rev-vdW-DF2, 29 differences between them of over 0.2 eV (0.87 on average) were 58% off, and 86% had the right sign. So rev-vdW-DF2 missed our pass mark (0.2 eV and 25%, with differences under 50% off and 85% right in sign). RPBE met it. Trends between faces are barely tested. No measured case had a halogen, a precursor or a large ligand, or was on Mo or a silicide.", "In all 26 whole reactions that were checked against tabulated enthalpies (of metal halides, carbonyls and RuO₄), all four methods put the way from the gaseous precursor to the film too far uphill, by a mean 1.6 to 1.9 eV a molecule (47% to 57% of the mean size). Their spread doesn't show this error, and how it's shared among the steps is unknown.", "A random 162 steps were searched again on PET-MAD alone, about three times as hard and from another seed. In rev-vdW-DF2 its top was over 0.1 eV lower (about 14% of a typical barrier) in 24, and that much higher in 11. Only 10 of the lower ones were converged saddles that lead to the products, and those were at most 0.5 eV lower.", "As a test of the program alone, VASP made r²SCAN+rVV10 single points on the same structures for 1099 steps of smaller fragments without spin. Its barriers differed from our DFT code's by a mean 0.004 eV (0.6% of their mean size), and by at most 0.03."], "outcome": "The top is a saddle that was converged on DFT's forces, with a negative curvature along its mode. DFT relaxations from its two sides gave the structures before and after it. Those could stop at 0.05 eV/Å, so either may be a shelf and no true minimum. It's the highest point of a path of several stages, not all of which DFT followed. The saddle's mode hardly changes the reacting Ni–C distance, so it's mainly another motion, such as a turn, a slide or an approach to the slab.", "top_above_the_reactants_eV": {"rev-vdW-DF2": 0.64, "r²SCAN+rVV10": 0.71, "optB88-vdW": 0.72, "RPBE": 1.12, "range": "0.48 eV, 60% of their mean size (0.08 eV without RPBE)"}, "top_above_the_free_molecule_eV": {"rev-vdW-DF2": -1.1, "r²SCAN+rVV10": -0.89, "optB88-vdW": -0.96, "RPBE": 0.7, "range": "1.80 eV, 197% of their mean size (0.21 eV without RPBE)", "signs": "differ, but only by RPBE's"}, "reaction_energy_eV": {"rev-vdW-DF2": -2.47, "r²SCAN+rVV10": -2.49, "optB88-vdW": -2.37, "RPBE": -1.6, "range": "0.89 eV, 40% of their mean size (0.12 eV without RPBE)", "signs": "agree"}, "rates": {"about": "By transition-state theory, at kT/h over the highest in free energy of the top and the two sides, with no tunnelling, diffusion or count of equivalent paths. Where two fragments meet, a constant is per site, and is to be multiplied by both coverages. The adsorbate's atoms vibrate harmonically on a rigid slab, with imaginary modes and those under 50 cm⁻¹ raised to that, which understates the entropy of what is loosely bound.", "°C": [200, 300, 400], "forward": {"rev-vdW-DF2_zero_point_change_to_the_top_eV": -0.14, "rev-vdW-DF2_prefactor_over_the_top_at_300_°C_per_s": "3.4e+12", "log10_rate_constant_per_s": {"rev-vdW-DF2": [7.1, 8.1, 8.8], "r²SCAN+rVV10": [6.3, 7.5, 8.3], "optB88-vdW": [6.3, 7.5, 8.3], "RPBE": [2.0, 3.9, 5.2], "range": [5.1, 4.2, 3.6], "range_without_RPBE": [0.8, 0.6, 0.5]}}, "backward": {"rev-vdW-DF2_zero_point_change_to_the_top_eV": -0.04, "rev-vdW-DF2_prefactor_over_the_top_at_300_°C_per_s": "2.0e+13", "log10_rate_constant_per_s": {"rev-vdW-DF2": [-19.5, -13.7, -9.7], "r²SCAN+rVV10": [-20.5, -14.6, -10.4], "optB88-vdW": [-19.2, -13.6, -9.6], "RPBE": [-15.4, -10.4, -6.9], "range": [5.1, 4.2, 3.5], "range_without_RPBE": [1.3, 1.0, 0.8]}}, "from_the_gas": {"about": "Of an ideal gas that is trapped at every collision, and then either leaves or takes this step, on 15 sites a nm².", "collisions_per_site_and_s_at_10_Pa": [5900.0, 5300.0, 4900.0], "log10_chance_per_collision": {"rev-vdW-DF2": [0.0, 0.0, 0.0], "r²SCAN+rVV10": [0.0, 0.0, 0.0], "optB88-vdW": [0.0, 0.0, 0.0], "RPBE": [-12.0, -10.8, -9.9], "range": [12.0, 10.8, 9.9], "range_without_RPBE": [0.0, 0.0, 0.0]}}}, "in_rev-vdW-DF2": {"apart": {"NiCp2*": "C to 1 Ni (×3)", "Ni(Cp)*": "Ni to 4 Ni and 2 Si; C to 1 Ni (×3)", "(Cp)*": "C to 1 Ni (×5)"}, "along_the_path": {"before": {"eV_against_the_top_on_the_structures_mesh": -0.11, "parting_Ni1–C14_Å": 2.02, "bonded": "C to 1 Ni (×4)"}, "top": {"eV_against_the_top_on_the_structures_mesh": 0.0, "parting_Ni1–C14_Å": 2.04, "bonded": "Ni to 1 Ni; C to 2 Ni; C to 1 Ni (×3)"}, "after": {"eV_against_the_top_on_the_structures_mesh": -2.92, "parting_Ni1–C14_Å": 3.44, "bonded": "Ni to 2 Ni and 2 Si; C to 1 Ni (×7)"}}, "at_the_top": {"bonds_to_the_slab_Å": {"Ni1–Ni(s)": [2.74], "C14–Ni(s)": [2.06, 2.27], "C16–Ni(s)": [2.01], "C18–Ni(s)": [2.21], "C20–Ni(s)": [2.12]}, "own_bonds_Å": {"Ni1–C2": 2.1, "Ni1–C4": 2.1, "C2–C4": 1.44, "Ni1–C6": 2.15, "C4–C6": 1.43, "Ni1–C8": 2.13, "C6–C8": 1.42, "Ni1–C10": 2.11, "C2–C10": 1.43, "C8–C10": 1.44, "Ni1–C12": 2.22, "Ni1–C14": 2.04, "C12–C14": 1.48, "Ni1–H15": 1.59, "C14–H15": 1.23, "C14–C16": 1.46, "C16–C18": 1.46, "C12–C20": 1.46, "C18–C20": 1.42}, "bader_charge_e": -0.25, "bader_charges_e": {"Ni1": 0.51, "C2": -0.12, "C4": -0.11, "C6": -0.09, "C8": -0.1, "C10": -0.1, "C12": -0.17, "C14": -0.3, "C16": -0.12, "C18": -0.09, "C20": -0.11}, "work_function_eV": {"clean": 4.96, "with_it": 4.24}, "d_band_centre_of_the_bonded_atoms_when_clean_eV": -1.44, "largest_move_of_a_slab_atom_Å": 0.62, "wavenumbers_cm-1": "92i 35 47 60 74 88 129 136 190 258 260 272 298 336 360 458 522 552 567 571 686 724 751 768 770 776 780 797 805 806 847 865 872 925 962 985 994 997 1030 1034 1038 1082 1104 1212 1244 1253 1305 1310 1314 1368 1398 1409 1453 1828 2834 3035 3096 3107 3121 3125 3133 3142 3152", "structure_Å": "Ni1 0.00 0.00 2.27; C2 1.22 1.57 2.93; H3 2.01 2.04 2.35; C4 -0.16 1.98 2.97; H5 -0.60 2.80 2.41; C6 -0.85 1.12 3.89; H7 -1.91 1.17 4.13; C8 0.08 0.17 4.39; H9 -0.13 -0.62 5.10; C10 1.36 0.45 3.81; H11 2.28 -0.09 3.99; C12 0.73 -1.94 1.46; H13 1.55 -1.28 1.12; C14 -0.72 -1.67 1.35; H15 -1.33 -0.66 1.68; C16 -1.41 -2.89 1.78; H17 -2.33 -2.87 2.37; C18 -0.39 -3.90 2.04; H19 -0.59 -4.84 2.54; C20 0.90 -3.30 1.93; H21 1.83 -3.71 2.33; Ni(s) -1.03 -0.41 -0.24; Ni(s) -2.29 -2.60 -0.01; Ni(s) 0.62 -4.38 0.13"}}, "notes": ["NiCp2* is taken as it lands from the gas, with no full bond from its Ni to the slab. A form with one may be much lower, and may be the one in which it lands on another face.", "Whatever has over nine atoms other than H is in a wider cell than the rest. Each energy is taken against its own cell's clean slab."], "run_times": ["a search for a fragment's poses with the learned potential PET-MAD (129 atoms): 1,691 s on 16 vCPUs (AMD EPYC).", "a search for a step's saddles with the learned potential PET-MAD (129 atoms): 4,909 s on 16 vCPUs (AMD EPYC).", "rev-vdW-DF2 search for a saddle and its ends in our DFT code, with the learned potential PET-MAD choosing the steps, 2 runs (129 atoms): 1,664 to 12,589 s each on 16 vCPUs (AMD EPYC, Intel Xeon).", "rev-vdW-DF2 relaxation of a slab in our DFT code (108 atoms): 70 s on 16 vCPUs (AMD EPYC).", "rev-vdW-DF2 single point on a slab in our DFT code, with a search for lower electronic states, 3 runs (108 to 129 atoms): 65 to 1,008 s each on 16 vCPUs (AMD EPYC, Intel Xeon).", "r²SCAN+rVV10 single point on a slab in our DFT code, with a search for lower electronic states, 2 runs (108 to 129 atoms): 272 to 498 s each on 16 vCPUs (AMD EPYC, Intel Xeon).", "optB88-vdW single point on a slab in our DFT code, with a search for lower electronic states, 2 runs (108 to 129 atoms): 64 to 76 s each on 16 vCPUs (AMD EPYC).", "RPBE single point on a slab in our DFT code, with a search for lower electronic states, 2 runs (108 to 129 atoms): 64 to 70 s each on 16 vCPUs (AMD EPYC, Intel Xeon).", "searches for saddles and their ends with a learned potential, and not DFT (129 atoms): 61 s on one shared H100.", "rev-vdW-DF2 force constants of an adsorbate by finite differences in our DFT code, 4 runs (129 atoms): 923 to 1,988 s each on 16 vCPUs (AMD EPYC, Intel Xeon)."]}